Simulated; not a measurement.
{"formula": "RbNdS2", "space_group": "R-3m", "property": "orbital make-up of the electronic states", "method": {"name": "r²SCAN+rVV10, with Löwdin's projections of the states", "program": "our DFT code", "known_error": "In our tests on 61 crystals, our DFT code and VASP agreed within 0.05 eV on a centre and 1 point on a share nine times in ten, but another choice of orbitals often changes a share by 10 to 60% of itself, and typically moves a centre by 0.1 eV, or by 0.3 for an early metal's d and 0.7 for a metal's p."}, "notes": ["Our DFT code projects the states on free atoms' orbitals, made orthogonal by Löwdin's method, and our own script averages over energy, so counts and shares are approximate.", "A shell's centre is the mean energy of the middle 80% of its filled states, over all its element's atoms, and its marks are the means around their 10% and 90% points. Its count includes its share of the bonds, so a formally empty shell has one too.", "Energies are from the valence-band top, and states are counted down to −17 eV. A shell may have gaps between its marks, so its centre is a mean and needn't be a level. Weight in a distant band can pull a mark far out, and the centre too.", "The shares of the highest filled and the lowest empty state are means over any states that are degenerate with them. Those within 0.3 eV can differ, since a flatter band nearby can outweigh that state.", "The rest of the states lies in shells that aren't named, such as most elements' outer s, or in no orbital, as between the atoms. Most metals' empty p shells aren't projected on, so their neighbours' counts and shares take in part of that weight.", "The d shell of Nd is wide enough to take in part of the neighbours' states, so its weight in the filled states can be too high.", "These states are calculated without spin–orbit coupling, which would split Rb 4p.", "The remaining notes are on the crystal's structure and ground state.", "Nd is calculated as trivalent, with its 4f electrons held in the core, so their moment and levels are left out. Its PAW file is pslibrary's, regenerated with an added f projector that was set by agreement with VASP.", "The gap in r²SCAN+rVV10 is usually too narrow, but the 4f levels that are left out, above all Pr's and Tb's, can really lie inside a wide gap, and make the real one narrower still."], "values": {"filled_shells": {"Rb 4p": {"electrons_per_atom": 6.0, "centre_eV": -9.92, "lower_mark_eV": -10.5, "upper_mark_eV": -9.7}, "Nd 5d": {"electrons_per_atom": 1.8, "centre_eV": null, "lower_mark_eV": null, "upper_mark_eV": -1.0}, "S 3p": {"electrons_per_atom": 4.9, "centre_eV": -1.21, "lower_mark_eV": -2.1, "upper_mark_eV": -0.4}}, "shares_within_0.3_eV_of_the_valence_band_top_percent": {"S 3p": 95, "Nd 5d": 2, "the rest": 3}, "shares_within_0.3_eV_of_the_conduction_band_bottom_percent": {"Nd 5d": 73, "S 3p": 9, "the rest": 18}, "shares_of_the_highest_filled_state_percent": {"S 3p": 98, "the rest": 2}, "shares_of_the_lowest_empty_state_percent": {"Nd 5d": 74, "S 3p": 7, "the rest": 19}}, "structure": {"cell": {"a": 4.193, "c": 22.887}, "sites": [["Rb", "3a", 0, 0, 0], ["Nd", "3b", 0, 0, 0.5], ["S", "6c", 0, 0, 0.2334]], "relaxed_in": "r²SCAN+rVV10", "starting_structure": "a measured one from the Crystallography Open Database"}, "ground_state": {"method": "r²SCAN+rVV10", "program": "our DFT code", "energy_above_hull_meV_per_atom": 0, "magnetic_order_without_4f_moments": "none"}, "notes_on_the_results": {"notes": ["Part of Nd 5d lies far down, among the s bands, which pull its lower mark down to −10.5 eV, and can pull its centre too, which comes out at −2.42 eV, so neither is given as a value.", "The highest energy at which Rb 4p holds most of the states is −9.41 eV, and the next band begins 6.70 eV above that."]}, "run_times": {"this_property": ["Our DFT code, r²SCAN+rVV10 single point with density of states (4 atoms, 7×7×7 k-mesh, 16×16×16 k-mesh for the density of states): 11 s on 16 vCPUs (AMD EPYC)."]}}